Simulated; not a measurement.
{"formula": "AgCu3Ni4O12", "space_group": "Im-3", "property": "plasma frequency and Fermi velocity", "method": {"name": "r²SCAN+U (U = 3 eV on Cu and 2.4 eV on Ni)", "program": "The DFT code and BoltzTraP2 26.3.1", "known_error": "In our tests on 28 metals, its plasma frequencies missed the measured ones by 13% in the median and were mostly too high, most of all in the magnets Fe and FeSn, at 1.7 and 2.6 times the measured."}, "notes": ["BoltzTraP2 interpolated the bands from 1087 irreducible k-points. The sums over the Fermi surface are at 300 K, without spin–orbit coupling. The plasma frequency is Drude's, unscreened. All electrons are taken to have one mean free path λ, which isn't calculated. Correlations that make electrons heavier are left out.", "These figures depend on the U, and this method can leave a real Mott insulator metallic.", "These are the figures of the magnetic order that is given, and can change much with that order.", "The remaining notes are on the crystal's structure and ground state.", "r²SCAN+U can choose the wrong magnetic order, or give one to a crystal that really has none."], "caution": "The crystal's structure or ground state is in some doubt; see the notes after the results.", "structure": {"cell": {"a": 7.187}, "sites": [["Ag", "2a", 0, 0, 0], ["Cu", "6b", 0, 0.5, 0.5], ["Ni", "8c", 0.25, 0.25, 0.25], ["O", "24g", 0, 0.1752, 0.313]], "relaxed_in": "r²SCAN+U (U = 3 eV on Cu and 2.4 eV on Ni)", "starting_structure": "a calculated one from the Open Quantum Materials Database"}, "values": {"plasma_frequency_eV": 1.69, "rms_fermi_velocity_1e5_m_per_s": 1.24, "resistivity_times_mean_free_path_1e-16_ohm_m2": 24.3, "spin_polarisation_of_current_percent": 100}, "ground_state": {"method": "r²SCAN+U", "program": "dft", "energy_above_hull_meV_per_atom": 134, "magnetic_order": "ferrimagnetic"}, "notes_on_the_results": {"notes": ["The mean plasma frequency is 1.69 eV for the majority spin and 0.01 eV for the minority spin, which add in squares. In these sums the two spins have 0.66 and 0.00 states per eV and atom. With one relaxation time, the current's spin polarisation is 100%, in favour of the majority spin.", "The remaining notes are on the crystal's structure and ground state.", "The crystal comes out as a metal with its U, which suits insulators: a U favours moments, and an order of charges or orbitals that would open a gap can be missed."]}, "run_times": {"this_property": ["r²SCAN+U single point with band energies, 12 runs (20 atoms, 8×8×8 k-mesh, spin-polarised): from 15 s (bands at 35 k-points) to 81 s (bands at 362 k-points) on 16 vCPUs (Intel Xeon), summing to 11 min.", "BoltzTraP2, band interpolation and Boltzmann transport, 5 runs (20 atoms, 15 bands): from 7 s (35 irreducible k-points) to 19 s (1,087 irreducible k-points) on 4 vCPUs, summing to 53 s.", "Together these used 3.1 vCPU-hours."]}}